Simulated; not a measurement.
{"formula": "In2Cr3F8", "space_group": "P-1", "property": "one free layer's structure and bands, and the energy to peel it off the crystal", "method": {"name": "r²SCAN+U+rVV10 (U = 1 eV on Cr), with HSE06 for the gap that is marked so", "program": "dft", "known_error": "Layers with moments or a Hubbard U are all but untested against measurement, and in our tests of r²SCAN+rVV10 on others its exfoliation energies lay within the wide scatter of measurements for three crystals and 35% under the one measurement for a fourth, the gaps of 11 monolayers were on average a fifth narrower than tunnelling spectra give on a substrate (which itself narrows them), and the ionisation energies of three dichalcogenides were within 0.15 eV of the usual values on a substrate, so that with the narrow gaps their affinities came out 0.4 to 0.6 eV too large, while wide-gap BN's ionisation energy was 1.5 eV too small. Those tests were all without HSE06."}, "notes": ["The gap is called direct or indirect in the zone of the layer's magnetic cell.", "Here k is in the reciprocal vectors of the layer's cell.", "The layer's gap and levels depend on the Hubbard U, and on the program: in our tests on three such layers, two programs' gaps differed by 0.03 to 0.5 eV.", "The layer's values leave out spin–orbit coupling.", "The free layer keeps the order of spins that it has within the crystal, and no other was tried.", "The layer was relaxed with about 14 Å of vacuum between its images, keeping its symmetry, and wasn't tested for distortions or unstable vibrations. Its cell is converged to about 0.3% by its stress, with any steps made between relaxations in fixed cells.", "The space group and the ground state are the bulk crystal's, as are the sizes of the errors in the later notes, though their warnings about the method hold for the layer too.", "The remaining notes are on the crystal's structure and ground state.", "In our tests on five chlorides and bromides, the gap in r²SCAN with a U was up to 1.5 eV too narrow. We have tested no fluoride, whose gap may be several eV too narrow.", "r²SCAN+U+rVV10 can choose the wrong magnetic order, or give one to a crystal that really has none."], "caution": "Some of these results are doubtful; see the notes after them.", "values": {"exfoliation_energy_meV_per_Å2": 15.3, "exfoliation_energy_meV_per_atom": 37, "layer_band_gap_eV": 2.17, "layer_gap_is_direct": true, "layer_valence_top_at": "k = (0.5, −0.5)", "layer_conduction_bottom_at": "k = (0.5, −0.5)", "layer_band_gap_hse06_eV": 3.77, "layer_ionisation_energy_eV": 4.57, "layer_electron_affinity_eV": 2.4, "layer_magnetic_order": "antiferromagnetic", "layer_thickness_between_outermost_nuclei_Å": 5.62, "layer_strain_when_freed_percent": {"least": -0.4, "greatest": 0.2}, "layer_spacing_in_the_crystal_Å": 7.03, "shortest_contact_between_layers_Å": 3.4}, "structure": {"free_layer": {"layer_group_in_its_standard_setting": "p-1", "cell": {"a": 5.848, "b": 10.858, "gamma": 102.07}, "columns": ["element", "x", "y", "height_Å", "moment_within_its_sphere_μB"], "atoms": [["In", 0.4688, 0.4493, -2.809, 0.0], ["In", 0.4688, 0.9493, -2.809, 0.0], ["In", 0.5312, 0.0507, 2.809, 0.0], ["In", 0.5312, 0.5507, 2.809, 0.0], ["Cr", 0.7175, 0.2347, -0.443, 2.87], ["Cr", 0.7175, 0.7347, -0.443, -2.87], ["Cr", 0.0, 0.0, 0.0, 3.13], ["Cr", 0.0, 0.5, 0.0, -3.13], ["Cr", 0.2825, 0.2653, 0.443, -2.86], ["Cr", 0.2825, 0.7653, 0.443, 2.86], ["F", 0.5595, 0.1449, -1.926, 0.01], ["F", 0.5595, 0.6449, -1.926, -0.01], ["F", 0.7897, 0.4001, -1.397, 0.0], ["F", 0.7897, 0.9001, -1.397, 0.0], ["F", 0.071, 0.1665, -0.926, 0.02], ["F", 0.071, 0.6665, -0.926, -0.02], ["F", 0.3117, 0.4131, -0.686, -0.03], ["F", 0.3117, 0.9131, -0.686, 0.03], ["F", 0.6883, 0.0869, 0.686, 0.03], ["F", 0.6883, 0.5869, 0.686, -0.03], ["F", 0.929, 0.3335, 0.926, -0.02], ["F", 0.929, 0.8335, 0.926, 0.02], ["F", 0.2103, 0.0999, 1.397, 0.0], ["F", 0.2103, 0.5999, 1.397, 0.0], ["F", 0.4405, 0.3551, 1.926, -0.01], ["F", 0.4405, 0.8551, 1.926, 0.01]], "relaxed_in": "r²SCAN+U+rVV10 (U = 1 eV on Cr)"}, "bulk_crystal": {"cell": {"a": 5.44, "b": 5.856, "c": 7.681, "alpha": 66.29, "beta": 84.86, "gamma": 77.6}, "sites": [["In", "2i", 0.0996, 0.678, 0.5995], ["Cr", "1a", 0, 0, 0], ["Cr", "2i", 0.4672, 0.2513, 0.0614], ["F", "2i", 0.203, 0.8902, 0.8048], ["F", "2i", 0.1727, 0.3642, 0.9003], ["F", "2i", 0.3339, 0.8628, 0.1306], ["F", "2i", 0.2896, 0.3027, 0.2722]], "relaxed_in": "r²SCAN+U+rVV10 (U = 1 eV on Cr)", "starting_structure": "a calculated one from the Alexandria database"}}, "ground_state": {"method": "r²SCAN+U+rVV10", "program": "dft", "energy_above_hull_meV_per_atom": 148, "magnetic_order": "antiferromagnetic"}, "notes_on_the_results": {"notes": ["Where the edges lie is less sure than the gap, since other valleys may come close.", "In HSE06, by the DFT code, at the same positions and without spin–orbit coupling, the layer's gap is 3.77 eV. The crystal's gap in HSE06 is 2.70 eV.", "The cell given is the layer's magnetic one, with 2 times the area of its chemical cell.", "Its electrons with a Hubbard U keep the orbitals that they fill in the crystal.", "The shortest contact between the crystal's layers is In–F, which may be partly a chemical bond, unlike those in the van der Waals crystals of our tests.", "The remaining notes are on the crystal's structure and ground state.", "The crystal's relaxation moved far from the starting structure.", "The lowest calculated mixture of competing phases rests on the fitted energy of Cr, with which that metal's compounds are usually off by 0.1 eV for each of its atoms, and seldom by over 0.3. Alloys and other metal-rich compounds of Cr are left out in r²SCAN+U+rVV10, and one of them might lower the mixture."]}, "run_times": {"this_property": ["r²SCAN+U+rVV10 single point, 10 runs (26 atoms, spin-polarised): from 18 s (48 k-points) to 37 s (12 k-points, cell with vacuum) on 16 vCPUs (AMD EPYC), summing to 4.1 min.", "r²SCAN+U+rVV10 relaxation in a fixed cell, 5 runs (26 atoms, 12 k-points, spin-polarised, cell with vacuum): from 39 s (3 steps) to 64 s (6 steps) on 16 vCPUs (AMD EPYC), summing to 4.5 min.", "r²SCAN+U+rVV10 single point with band energies, 3 runs (26 atoms, 12 k-points, spin-polarised, cell with vacuum): from 70 s (bands at 15 k-points) to 3.4 min (bands at 69 k-points) on 16 vCPUs (AMD EPYC), summing to 6.6 min.", "HSE06 single point with band energies, 2 runs (26 atoms, spin-polarised): 61 s (24 k-points, bands at 2 k-points) and 68 s (6 k-points, bands at 3 k-points, cell with vacuum) on 32 vCPUs (AMD EPYC).", "Together these used 5.2 vCPU-hours."]}}